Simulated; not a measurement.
{"formula": "LiNiCr4Se8", "space_group": "F-43m", "property": "plasma frequency and Fermi velocity", "method": {"name": "r²SCAN", "program": "The DFT code and BoltzTraP2 26.3.1", "known_error": "In our tests on 28 metals, its plasma frequencies missed the measured ones by 13% in the median and were mostly too high, most of all in the magnets Fe and FeSn, at 1.7 and 2.6 times the measured."}, "notes": ["BoltzTraP2 interpolated the bands from 73 irreducible k-points. The sums over the Fermi surface are at 300 K, without spin–orbit coupling. The plasma frequency is Drude's, unscreened. All electrons are taken to have one mean free path λ, which isn't calculated. Correlations that make electrons heavier are left out.", "These are the figures of the magnetic order that is given, and can change much with that order.", "The remaining notes are on the crystal's structure and ground state.", "Without a U, r²SCAN can turn an insulating sulfide or selenide with moments into a metal, as r²SCAN did GaV₄S₈ in our tests, though most such metals had no gap in HSE06 either.", "r²SCAN can give a metal moments that are too large, or that the real one lacks, and can choose the wrong order."], "caution": "Some of these results are doubtful; see the notes after them.", "values": {"plasma_frequency_eV": 0.92, "rms_fermi_velocity_1e5_m_per_s": 1.64, "resistivity_times_mean_free_path_1e-16_ohm_m2": 116, "spin_polarisation_of_current_percent": -38}, "structure": {"cell": {"a": 10.435}, "sites": [["Li", "4a", 0, 0, 0], ["Ni", "4c", 0.25, 0.25, 0.25], ["Cr", "16e", 0.6271, 0.6271, 0.6271], ["Se", "16e", 0.3813, 0.3813, 0.3813], ["Se", "16e", 0.8652, 0.8652, 0.8652]], "relaxed_in": "r²SCAN", "starting_structure": "a calculated one, made by putting other elements into a structure from the Materials Project or the Crystallography Open Database and relaxing it with the learned potential PET-OMat"}, "ground_state": {"method": "r²SCAN", "program": "dft", "energy_above_hull_meV_per_atom": 23, "magnetic_order": "ferrimagnetic"}, "notes_on_the_results": {"notes": ["The mean plasma frequency is 0.51 eV for the majority spin and 0.77 eV for the minority spin, which add in squares. In these sums the two spins have 0.19 and 0.05 states per eV and atom, with root-mean-square velocities of 1.03 and 2.92 × 10⁵ m/s. With one relaxation time, the current's spin polarisation is 38%, in favour of the minority spin.", "In this method it has few carriers, whose number rests on a slight overlap of the bands, so these figures are only rough."]}, "run_times": {"this_property": ["r²SCAN single point with band energies, 5 runs (14 atoms, 7×7×7 k-mesh, spin-polarised): from 25 s (bands at 20 k-points) to 2.4 min (bands at 320 k-points) on 16 vCPUs, summing to 5.3 min.", "BoltzTraP2, band interpolation and Boltzmann transport, 3 runs (14 atoms): from 3 s (8 bands, 73 irreducible k-points) to 5 s (8 bands, 20 irreducible k-points) on 4 vCPUs (AMD EPYC), summing to 12 s.", "Together these used 85 vCPU-minutes."]}}